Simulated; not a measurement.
{"film": "ZrAl3", "face": "D0₂₃-ZrAl₃(110)", "precursor": "ZrCp2Cl2", "co_reactants": ["AlI3", "H2"], "abbreviations": {"CpH": "cyclopentadiene, C5H6", "Cp": "cyclopentadienyl, C5H5"}, "about": "A calculated cycle of thermal atomic layer deposition (ALD), in growth on one face of the film itself, so it says nothing of nucleation on another material. Its values are calculated, and use a measurement only where they say so. The precursor and the process may never have been tried, and volatility wasn't calculated. * marks an adsorbed species, (g) a gas and (s) a solid. Formulas show which atoms are joined, and no multiple bonds.", "caveat": "In rev-vdW-DF2's tests of this slab with Cl, CO and an adatom, a finer k-mesh than the energies' moved an energy of adsorption by up to 0.03 eV (1.9%), a wider cell (where the site was the same) by 0.01 eV (0.7%), and more held layers by 0.05 eV (3.6%), where the percentages are of those energies' mean size. The film is taken to be this form of the crystal, though it may grow in another, or be amorphous.", "series": ["Thermal ALD on D0₂₃-ZrAl₃(110) with AlI3 and then H2, in which the metal's precursor changes", "Thermal ALD on D0₂₃-ZrAl₃(110) from ZrCp2Cl2, in which the co-reactant changes", "Thermal ALD from ZrCp2Cl2 and AlI3 and then H2, in which the film or its face changes"], "conditions": "ZrCp2Cl2 at 10 Pa for 2 s, then AlI3 at 100 Pa for 10 s, then H2 at 100 Pa for 10 s, each followed by 5 s in vacuum. Single AlI3 units are in equilibrium with larger molecules, which are taken to land as such units with no barrier.", "method": {"slab": "The slab was cut from the crystal at rev-vdW-DF2's lattice (a = 4.007, c = 17.296 Å), and is 8.6 Å thick, with its lowest 57% of atoms held and Al outermost. In rev-vdW-DF2 it had the lowest surface energy of 26 endings of 5 low-index faces that aren't polar, each in its smallest cell, at chemical potentials midway between those of the film's equilibria with its two neighbouring solids.", "dft": "Plane-wave PAW DFT in our DFT code. Each adsorbed fragment and each step was calculated alone on a slab about 11 to 14 Å wide. Learned potentials proposed poses and paths, and rev-vdW-DF2 gave the structures and the adsorbates' harmonic vibrations. r²SCAN+rVV10, optB88-vdW and RPBE are single points on those. optB88-vdW is close kin to rev-vdW-DF2, so their agreement shows little. RPBE has no dispersion, and can leave a molecule unbound on those structures, which acts as a false barrier to its landing, so its kinetics means little for bulky precursors.", "network": "The steps were listed by rule: the loss of each ligand, the scissions of small fragments, chosen transfers of H and of ligands, and the ways to volatile products. A step outside that list may be faster. A metal complex or silane that any of our cycles doses is taken only in the pose in which it lands, even where a step makes it on the face. Some have a form that is lower by 0.2 to about 2 eV, so such a step can be far too slow. A larger ligand breaks down only by the one or two routes that a rough search with the learned potential PET-MAD found easiest, and takes H in one order. That choice matters: for one Ru precursor, adding other cycles' carbon fragments cut the growth 7 to 600 times, and the precursor's own deposition thousands of times. The co-reactant by itself runs on all this cycle's steps, which depend on the precursor's ligands, so its own deposit, and whether growth counts as self-limited, can differ greatly between cycles on one face.", "rates": "Harmonic transition-state theory, on the adsorbates' own modes less a saddle's lowest, with those under 50 cm⁻¹ raised to that, and ideal gases with their full entropy. There's no tunnelling, and equivalent paths count once. Diffusion and a molecule's landing in its adsorbed state are assumed to have no barrier. An atom joins or leaves a solid, with no barrier, as a bare adatom. On a flat face a lone one usually lies well above the solid, so the last ligand may leave more easily at a real step or island. A metal atom can also do so with one of the face's O, as at a kink, and in a further run with one halogen. Either can give etching, which may or may not be real. Where DFT's layers of a compound film's own elements, or of Al or Zn, gather into islands, atoms also pass straight between those and the solids, which can speed etching as well as growth, though a step's values are a lone adatom's. Other atoms first have to leave theirs.", "simulation": "Our own mean-field rate equations, with 15 sites a nm² and nothing fitted to measurements, ran from the clean face for up to 100 cycles. Residues can go on building up for thousands, so even a growth that isn't marked as still changing may later fall, or stop. By-products never return, one with a metal, Si or B but no C or H leaves no faster than its vapour pressure in that functional allows (where it isn't also a reactant, and the calculated solids and 100 Pa of O2 can make it up; RPBE's is often many powers of ten above the others', and can give false etching), and the face keeps its structure. In a cycle, residues stay on top and block the face, and a solid that their chemical potentials favour is only noted. The precursor was also run by itself, on the steps that all its cycles on this face share, and once more with its metal's carbides, nitrides, oxides and phosphides free to grow and one atomic layer of the film within reach. Any carbon of its own can also become graphite, with no barrier, in a third such run, and in no other. In those three its own O, and its N except on a nitride, are crowded as its other fragments are. No other solid has a surface of its own, so the model can miss the growth of an oxide that ends a real window. The cycles ended sooner only where they repeated exactly, or were very slow to integrate. Any others are marked as still changing if their deposit varied by over 5% plus 0.005 atoms a nm² in the last 30, unless they swing. A swing's mean can depend on the time steps. The metal and each calculated compound of the film's two elements can grow, with no barrier to nucleation or to mixing, though a bare metal atom reaches a compound only through its pure solid, and one atomic layer of the earlier film can react in each cycle, or in the whole of a reactant's run by itself. Many windows rest on that depth. Bare foreign adatoms that are under 1e-20 a site name no solid, unless the face also holds islands of them, or bare carbon chains.", "crowding": "A fragment's binding weakens as in DFT's layers of it, or of one with the same two or more atoms other than H, and steeply beyond the densest, which a small cell can make too sharp for a large ligand. Any other, and NH3, is raised by the layer's spreading pressure times its van der Waals footprint, and if it's volatile by at most its binding. Any attraction in DFT's layers is left out, unless single atoms gather into islands. A gas with a calculated vapour pressure counts as volatile above 1e-4 Pa, a sharp switch that can itself start or stop the growth. Only this cycle's own layers lend their curves, so another cycle on this face may crowd the same fragment differently. A molecule that may lie on top of the layer takes almost no room, so one that evaporates slowly can pile up past a layer. A metal complex's saddle is raised as its reactants are, and any other by the mean of its two sides. There are no hydrogen bonds between unlike species, so NH3 and H2O are hindered too much. In 5678 of our rev-vdW-DF2 calculations of a fragment or a saddle in a layer of another, made after this rule was chosen, the mean rise was 0.52 eV, and 0.80 eV by this rule, whose mean error was 0.50 eV (77% of the rises' mean size). 40% of those layers were of O, CO, Cl or F, and 75% on pure metals. A full layer can jam, since a step's products need their whole size in it, which can give a false lack of growth. Growth can be very sensitive to those sizes: making one residue 7% smaller cut one cycle's a hundredfold, and giving fragments that differ only in H their own sizes, in place of one, moved some onsets by over 200 K, in several functionals alike. The model also assumes that H crowds only H, that bare metal atoms crowd only each other, that a co-reactant's own O, N, halogen, Si, B, Al or Zn species crowd only each other (but for O beside a halide or oxide precursor), and that all the rest crowd each other. In DFT's layers those groups do crowd each other. The assumption stands in for a real layer's defects and for reactions on top of it, so the groups' amounts can add up to more than a real face holds. One further run has a single group. Where a layer was calculated in two cells, and its lone fragment binds more strongly in the wider one than in the narrower, that gain is left out, as is any smaller repulsion."}, "checks_against_measurements": ["This model missed our pass mark against published processes (70% of each outcome right, and temperatures within 50 K, better than guessing their median and 75% in order). So did an earlier version, whose cases guided its changes. It ran at its own doses, on flat faces, and is fitted to no case, but wasn't built blind to any. Growth counted, self-limited or not, at any temperature that the paper tried, unless one foreign solid stayed favoured. The figures are rev-vdW-DF2's. Its new cases are too few for a pass. Of 6 processes that grew the metal, it grew it in 3, but all of those are just old cases with one more dose. In 6 that grew an oxide or a nitride, it grew no metal, but nothing else either. For 7 precursors, its temperatures of decomposition were a mean 219 K from the published ones (42% of the absolute temperature; +162 K with its sign), or 120 K (23%; +40 K) if their carbon can become graphite, against 85 K for guessing their median. Many of the published ones are only upper bounds, and one is disputed. On the old cases, which are no test of the changes, it grew the metal in 19 of the 24 that did (RPBE in 4, and rev-vdW-DF2 in 2 if every adsorbate crowds every other), and wrongly in 3 of the 11 that didn't. It was off by 78 K (16%; +58 K) in 18 lowest reported temperatures of growth, against 47 K for guessing, and by 267 K (50%; +255 K) in 8 of decomposition, or 126 K (24%; +37 K) with graphite, against 86 K. Temperatures outside 50 to 650 °C count as those ends, and without graphite 9 of the 15 precursors didn't decompose below 650 °C. Most of the processes that grew the metal burn the ligands of Ru, Rh or Ir, and none confirms the model's growth from a chloride, or of a silicide or an aluminide.", "The model also missed our pass mark on published processes for Co, Cu, Ni, Pt, W and four nitrides, with no silicide or aluminide among them. They were listed beforehand, but the model was then changed after runs on closely related cycles, and a few weren't calculated. In rev-vdW-DF2 it grew the metal in 13 of 15 that did (7 if every adsorbate crowds every other, and 4 in RPBE), though two of those were only a Cu precursor's own decomposition. The count stayed at 13 until more of nitrogen's steps were added, which made it 14, but that came after these results had been seen, so the gain is no test. It grew the metal in just 2 of 12 more that had been set aside as poorer tests. It grew a conducting nitride in 2 of 10 that did, and only from 450 °C. Of 28 that gave an oxide, another nitride or nothing, it wrongly grew the conductor in 11 (4 with that crowding), and nothing in 14. With O₂ or O₃ as the only co-reactant, all 12 processes of Co, Cu, Ni and W really gave oxides, but it gave the metal in 7. It was off by a mean 122 K (23% of the absolute temperature; +89 K with its sign) in 11 lowest reported temperatures of growth, most of all on the nitrides, against 79 K for guessing their median. In 11 temperatures of decomposition, many only bounds and none on Cu or Ni, it was off by 264 K (51%; +264 K), or 135 K (26%; +84 K) with graphite, against 66 K. Those figures count as 650 °C the 2 that didn't grow below that, and the 7 that didn't decompose (1 with graphite).", "Against the tabulated enthalpies of 26 whole reactions of 12 precursors (halides, carbonyls and RuO₄), for each molecule of precursor, the mean absolute error was 1.57 eV (47% of the mean size) in rev-vdW-DF2, 1.59 (47%) in r²SCAN+rVV10, 1.94 (57%) in optB88-vdW and 1.76 (52%) in RPBE. Every one was too far uphill in every method, so the methods' spread doesn't show this error. VASP repeated three of them in all but RPBE, and was a further 0.05 to 0.36 eV uphill (2% to 13% of the error). In rev-vdW-DF2, 93 differences between them of over 0.3 eV (5.1 on average) were 15% off, and 95% had the right sign. So rev-vdW-DF2 missed our pass mark (0.5 eV and 15%). For 3 that burn two precursors' ligands, the mean absolute error was 5.53 eV (8.9% of the mean size) in rev-vdW-DF2, 4.46 (7.1%) in r²SCAN+rVV10, 5.67 (9.1%) in optB88-vdW and 4.88 (7.8%) in RPBE. So rev-vdW-DF2 missed our pass mark (the same).", "Against 15 barriers of small molecules on Ru, Rh, Ir and NiAl, derived from measurements (three are those of functionals that match molecular beams, one of them RPBE), the mean absolute error was 0.41 eV (46% of the mean size) in rev-vdW-DF2, 0.50 (55%) in r²SCAN+rVV10, 0.35 (39%) in optB88-vdW and 0.16 (18%) in RPBE. On average rev-vdW-DF2 put the 7 from the gas 0.56 eV (77%) too low, the 5 splittings on the surface 0.29 eV (31%) too low and the 3 recombinations 0.28 eV (22%) too high. In rev-vdW-DF2, 29 differences between them of over 0.2 eV (0.87 on average) were 58% off, and 86% had the right sign. So rev-vdW-DF2 missed our pass mark (0.2 eV and 25%, with differences under 50% off and 85% right in sign). RPBE met it. Trends between faces are barely tested. No measured case had a halogen, a precursor or a large ligand, or was on Mo or a silicide.", "Against 9 binding energies of H, O and small molecules on Ru, Rh and Ir, derived from measurements, the mean absolute error was 0.33 eV (29% of the mean size) in rev-vdW-DF2, 0.49 (43%) in r²SCAN+rVV10, 0.33 (29%) in optB88-vdW and 0.29 (25%) in RPBE. In rev-vdW-DF2, all of them were too strong. RPBE's error is mostly that of NH₃ and two alkanes, which it binds too weakly or not at all. In rev-vdW-DF2, 7 differences between them of over 0.2 eV (0.61 on average) were 25% off, and 100% had the right sign. So rev-vdW-DF2 missed our pass mark (0.2 eV and 25%, with differences under 50% off and 85% right in sign). Trends between faces are barely tested. No measured case had a halogen, a precursor or a large ligand, or was on Mo or a compound."], "this_network": {"fragments": 85, "steps": {"with a saddle": 113, "with no saddle on their lowest proposed path": 3, "with an estimated top": 7, "dropped, since a fragment of theirs falls apart by itself": 1, "left out for want of a value": 1}, "layers": 13, "left_out": ["AlI* + H* → Al* + HI*"]}, "how_steps_are_given": "Each functional's list is the reaction energy and the barrier (electronic, in eV), and log10 of the rate constant per second at 200, 300 and 400 °C. All are for the bare face, and count from reactants that lie apart, so crowding changes them. A rate is the constant times each reactant's coverage, and a landing's is for one site at its dose's pressure. The bonds and the prefactor are rev-vdW-DF2's, and the prefactor goes with the electronic barrier at 300 °C. The lists of fastest steps rank only scissions, chosen transfers and desorption, and not additions or most other reverse steps, which may be faster.", "cycle": {"simulation": "rev-vdW-DF2's at 400 °C", "outcome": "etching, with solid C favoured; a dose converts or removes nearly all of the main solid within reach, so the amounts may depend on that assumed depth", "route": "A closed route for one unit of film, which doesn't run at any useful rate. It's pieced together from the commonest steps in any of that simulation's cycles, with a preference for taking up a co-reactant and for ordinary by-products.", "net": {"reaction": "ZrCp2Cl2(g) + 7/2 [AlI3]2(g) + 17/2 H2(g) → ZrAl3(s) + 2 AlCp(g) + 2 AlClI2(g) + 17 HI(g)", "electronic energy, and free energy at 200, 300 and 400 °C with each gas at 1 bar, in eV": {"rev-vdW-DF2": [21.85, 15.1, 13.86, 12.65], "r²SCAN+rVV10": [23.72, 16.97, 15.73, 14.51], "optB88-vdW": [23.09, 16.34, 15.1, 13.88], "RPBE": [19.74, 12.99, 11.75, 10.53]}, "agreement": "The functionals agree on the sign at 300 °C, where they differ by up to 3.98 eV, or 28% of its mean size."}, "doses": [{"dose": "ZrCp2Cl2", "sum": "6 ZrAl3(s) + ZrCp2Cl2(g) + 4 I* → 7 ZrAl2(s) + 2 AlCp(g) + 2 AlClI2(g)", "steps": [{"step": "ZrCp2Cl2(g) → ZrCp2Cl2*", "rev-vdW-DF2": [-0.99, 0.0, 3.7, 3.6, 3.6], "r²SCAN+rVV10": [-1.04, 0.0, 3.7, 3.6, 3.6], "optB88-vdW": [-1.1, 0.0, 3.7, 3.6, 3.6], "RPBE": [-0.01, 0.0, -1.2, -1.0, -0.8]}, {"step": "ZrAl3(s) → ZrAl2(s) + Al*", "times": "6", "reaction_energy_eV": {"rev-vdW-DF2": 0.38, "r²SCAN+rVV10": 0.33, "optB88-vdW": 0.37, "RPBE": 0.32}}, {"step": "Al* + I* → AlI*", "rev-vdW-DF2": [0.43, 0.61, 5.8, 6.9, 7.7], "r²SCAN+rVV10": [0.4, 0.69, 5.0, 6.3, 7.2], "optB88-vdW": [0.41, 0.6, 5.9, 7.0, 7.8], "RPBE": [0.36, 0.62, 5.8, 6.9, 7.7], "bonds_at_the_saddle": "Al–I 3.12 Å", "log10_prefactor": 12.3}, {"step": "AlI* + I* → AlI2*", "rev-vdW-DF2": [-0.06, 0.1, 11.4, 11.6, 11.7], "r²SCAN+rVV10": [0.01, 0.18, 10.5, 10.9, 11.1], "optB88-vdW": [-0.06, 0.1, 11.4, 11.6, 11.7], "RPBE": [0.03, 0.18, 10.6, 10.9, 11.2], "bonds_at_the_saddle": "Al–I 3.10 Å", "log10_prefactor": 12.5}, {"step": "ZrCp2Cl2* + AlI2* → ZrCp2Cl* + AlClI2*", "rev-vdW-DF2": [-0.46, 0.0, 13.0, 12.8, 12.6], "r²SCAN+rVV10": [-0.42, 0.0, 12.9, 12.7, 12.5], "optB88-vdW": [-0.43, 0.0, 13.0, 13.0, 12.8], "RPBE": [-0.12, 0.49, 6.7, 7.5, 8.2], "bonds_at_the_saddle": "Zr–Cl 3.14 Å, Cl–Al 2.62 Å", "log10_prefactor": 12.8}, {"step": "ZrCp2Cl* → ZrCpCl* + (Cp)*", "rev-vdW-DF2": [-0.26, 5.6, 6.9, 7.9], "r²SCAN+rVV10": [-0.31, 5.6, 6.9, 7.9], "optB88-vdW": [-0.16, 0.85, 4.6, 6.1, 7.2], "RPBE": [-0.22, 0.99, 3.1, 4.9, 6.1], "bonds_at_the_saddle": "Zr–C 3.18 Å", "log10_prefactor": 13.6}, {"step": "ZrCpCl* → ZrCl* + (Cp)*", "note": "Its top is the highest of several saddles.", "rev-vdW-DF2": [1.12, 1.74, -4.5, -1.3, 0.9], "r²SCAN+rVV10": [1.22, 1.88, -6.0, -2.5, -0.1], "optB88-vdW": [1.08, 1.68, -3.8, -0.8, 1.4], "RPBE": [0.94, 1.55, -2.5, 0.3, 2.3], "bonds_at_the_saddle": "Zr–C 4.04 Å", "log10_prefactor": 14.0}, {"step": "Al* + (Cp)* → Al(Cp)*", "times": "2", "rev-vdW-DF2": [0.04, 0.65, 5.8, 7.0, 7.8], "r²SCAN+rVV10": [-0.01, 0.72, 5.1, 6.4, 7.3], "optB88-vdW": [0.07, 0.67, 5.6, 6.8, 7.7], "RPBE": [-0.08, 0.67, 5.6, 6.8, 7.7], "bonds_at_the_saddle": "Al–C 2.47 Å", "log10_prefactor": 12.7}, {"step": "Al(Cp)* → AlCp(g)", "times": "2", "rev-vdW-DF2": [1.79, 1.79, -2.1, 1.0, 3.2], "r²SCAN+rVV10": [2.12, 2.12, -5.6, -1.9, 0.7], "optB88-vdW": [1.7, 1.7, -1.2, 1.8, 3.8], "RPBE": [1.19, 1.19, 4.3, 6.3, 7.7], "log10_prefactor": 16.7}, {"step": "ZrCl* → Zr* + Cl*", "rev-vdW-DF2": [0.76, 1.24, -0.8, 1.5, 3.1], "r²SCAN+rVV10": [0.78, 1.34, -1.9, 0.6, 2.3], "optB88-vdW": [0.79, 1.25, -0.9, 1.4, 3.0], "RPBE": [0.86, 1.34, -1.9, 0.6, 2.4], "bonds_at_the_saddle": "Zr–Cl 3.53 Å", "log10_prefactor": 12.4}, {"step": "Al* + Cl* → AlCl*", "rev-vdW-DF2": [0.34, 0.62, 6.2, 7.3, 8.1], "r²SCAN+rVV10": [0.29, 0.7, 5.2, 6.5, 7.5], "optB88-vdW": [0.33, 0.59, 6.4, 7.5, 8.3], "RPBE": [0.24, 0.61, 6.2, 7.4, 8.2], "bonds_at_the_saddle": "Al–Cl 2.81 Å", "log10_prefactor": 12.7}, {"step": "AlCl* + I* → AlClI*", "rev-vdW-DF2": [-0.04, 0.08, 11.3, 11.5, 11.6], "r²SCAN+rVV10": [0.04, 0.16, 10.4, 10.7, 11.0], "optB88-vdW": [-0.05, 0.08, 11.3, 11.5, 11.6], "RPBE": [0.06, 0.16, 10.5, 10.8, 11.0], "bonds_at_the_saddle": "Al–I 3.03 Å", "log10_prefactor": 12.2}, {"step": "AlClI* + I* → AlClI2*", "rev-vdW-DF2": [0.15, 0.17, 10.1, 10.4, 10.6], "r²SCAN+rVV10": [0.14, 0.18, 10.0, 10.3, 10.6], "optB88-vdW": [0.14, 0.17, 10.1, 10.4, 10.6], "RPBE": [0.26, 0.28, 8.9, 9.4, 9.8], "bonds_at_the_saddle": "Al–I 2.88 Å", "log10_prefactor": 11.9}, {"step": "AlClI2* → AlClI2(g)", "times": "2", "rev-vdW-DF2": [2.53, 2.53, -8.7, -4.2, -1.1], "r²SCAN+rVV10": [2.61, 2.61, -9.6, -5.0, -1.7], "optB88-vdW": [2.47, 2.47, -8.1, -3.7, -0.7], "RPBE": [1.53, 1.53, 1.9, 4.6, 6.4], "log10_prefactor": 18.0}, {"step": "Zr* → Zr(s)", "reaction_energy_eV": {"rev-vdW-DF2": -0.55, "r²SCAN+rVV10": -0.43, "optB88-vdW": -0.56, "RPBE": -0.34}}, {"step": "2/3 Zr(s) + Al* → 1/3 Zr2Al3(s)", "times": "3/2", "reaction_energy_eV": {"rev-vdW-DF2": -0.89, "r²SCAN+rVV10": -1.02, "optB88-vdW": -0.87, "RPBE": -0.86}}, {"step": "Zr2Al3(s) + Al* → 2 ZrAl2(s)", "times": "1/2", "reaction_energy_eV": {"rev-vdW-DF2": -0.63, "r²SCAN+rVV10": -0.85, "optB88-vdW": -0.58, "RPBE": -0.62}}]}, {"dose": "AlI3", "sum": "7 ZrAl2(s) + 7/2 [AlI3]2(g) → 7 ZrAl3(s) + 21 I*", "steps": [{"step": "[AlI3]2(g) → 2 AlI3*", "times": "7/2", "rev-vdW-DF2": [-4.11, 0.0, 3.1, 1.4, 0.2], "r²SCAN+rVV10": [-4.07, 0.0, 4.0, 2.5, 1.1], "optB88-vdW": [-3.98, 0.0, 3.4, 1.7, 0.4], "RPBE": [-2.38, 0.0, -0.9, -1.9, -2.6]}, {"step": "AlI3* → AlI2* + I*", "times": "7", "note": "Its lowest proposed path had no saddle. Any further barrier is the height of a pose on that path over the lowest one.", "rev-vdW-DF2": [-0.28, 0.0, 13.0, 13.1, 13.1], "r²SCAN+rVV10": [-0.32, 0.0, 13.0, 13.1, 13.1], "optB88-vdW": [-0.27, 0.0, 13.0, 13.1, 13.1], "RPBE": [0.0, 13.0, 13.1, 13.1], "log10_prefactor": 13.1}, {"step": "AlI2* → AlI* + I*", "times": "7", "rev-vdW-DF2": [0.06, 0.16, 10.7, 11.0, 11.2], "r²SCAN+rVV10": [-0.01, 0.18, 10.6, 10.9, 11.1], "optB88-vdW": [0.06, 0.16, 10.7, 11.0, 11.2], "RPBE": [-0.03, 0.15, 10.9, 11.1, 11.3], "bonds_at_the_saddle": "Al–I 3.10 Å", "log10_prefactor": 12.4}, {"step": "AlI* → Al* + I*", "times": "7", "rev-vdW-DF2": [-0.43, 0.19, 10.5, 10.8, 11.1], "r²SCAN+rVV10": [-0.4, 0.29, 9.3, 9.9, 10.3], "optB88-vdW": [-0.41, 0.19, 10.4, 10.8, 11.0], "RPBE": [-0.36, 0.25, 9.8, 10.2, 10.6], "bonds_at_the_saddle": "Al–I 3.12 Å", "log10_prefactor": 12.5}, {"step": "ZrAl2(s) + Al* → ZrAl3(s)", "times": "7", "reaction_energy_eV": {"rev-vdW-DF2": -0.38, "r²SCAN+rVV10": -0.33, "optB88-vdW": -0.37, "RPBE": -0.32}}]}, {"dose": "H2", "sum": "17/2 H2(g) + 17 I* → 17 HI(g)", "steps": [{"step": "H2(g) → H2*", "times": "17/2", "rev-vdW-DF2": [-0.06, 0.0, 5.8, 5.7, 5.7], "r²SCAN+rVV10": [-0.05, 0.0, 5.8, 5.7, 5.7], "optB88-vdW": [-0.07, 0.0, 5.8, 5.7, 5.7], "RPBE": [0.01, 0.01, 5.8, 5.7, 5.7]}, {"step": "H2* → 2 H*", "times": "17/2", "note": "Its top is the highest of several saddles.", "rev-vdW-DF2": [-0.5, 0.49, 5.4, 6.1, 6.6], "r²SCAN+rVV10": [-0.6, 0.51, 5.2, 6.0, 6.5], "optB88-vdW": [-0.48, 0.59, 4.4, 5.3, 5.9], "RPBE": [-0.38, 0.65, 3.7, 4.7, 5.4], "bonds_at_the_saddle": "H–H 1.08 Å", "log10_prefactor": 10.4}, {"step": "H* + I* → HI*", "times": "17", "rev-vdW-DF2": [1.87, 1.87, -6.7, -3.2, -0.8], "r²SCAN+rVV10": [2.04, 2.04, -8.5, -4.7, -2.1], "optB88-vdW": [1.9, 1.9, -6.9, -3.4, -1.0], "RPBE": [1.81, 1.82, -6.1, -2.8, -0.4], "bonds_at_the_saddle": "I–H 1.78 Å", "log10_prefactor": 13.3}, {"step": "HI* → HI(g)", "times": "17", "rev-vdW-DF2": [0.38, 0.38, 10.7, 11.4, 11.8], "r²SCAN+rVV10": [0.36, 0.36, 11.0, 11.6, 12.0], "optB88-vdW": [0.41, 0.41, 10.5, 11.2, 11.6], "RPBE": [0.03, 0.03, 13.0, 13.1, 13.1], "log10_prefactor": 14.7}]}]}, "competing_reactions": {"fastest_steps_of_each_reactant_and_ligand": {"ZrCp2Cl2*": [{"step": "ZrCp2Cl2* + AlI2* → ZrCp2Cl* + AlClI2*", "values": "as above"}, {"step": "ZrCp2Cl2* → ZrCp2Cl2(g)", "rev-vdW-DF2": [0.99, 0.99, 7.5, 9.1, 10.3], "r²SCAN+rVV10": [1.04, 1.04, 6.9, 8.7, 9.9], "optB88-vdW": [1.1, 1.1, 6.3, 8.2, 9.5], "RPBE": [0.01, 0.01, 13.0, 13.1, 13.1], "log10_prefactor": 17.8}, {"step": "ZrCp2Cl2* → ZrCp2Cl* + Cl*", "rev-vdW-DF2": [-0.54, 7.6, 8.3, 8.9], "r²SCAN+rVV10": [-0.48, 0.43, 7.2, 8.0, 8.6], "optB88-vdW": [-0.5, 0.43, 7.3, 8.1, 8.6], "RPBE": [-0.3, 0.84, 2.8, 4.4, 5.5], "bonds_at_the_saddle": "Zr–Cl 3.39 Å", "log10_prefactor": 11.8}], "AlI3*": [{"step": "AlI3* → AlI2* + I*", "values": "as above"}, {"step": "ZrCp2Cl2* + AlI3* → ZrCp2Cl* + AlClI3*", "note": "Its top isn't a converged saddle, but is held where a learned potential's was. In DFT further bonds parted beyond its top.", "rev-vdW-DF2": [0.58, 0.58, 6.9, 8.1, 8.9], "r²SCAN+rVV10": [0.62, 0.62, 6.5, 7.7, 8.6], "optB88-vdW": [0.47, 0.47, 7.9, 8.7, 9.2], "RPBE": [0.63, 0.71, 5.1, 6.4, 7.3], "log10_prefactor": 13.1}, {"step": "AlI3* → AlI3(g)", "rev-vdW-DF2": [2.56, 2.56, -9.4, -4.8, -1.6], "r²SCAN+rVV10": [2.6, 2.6, -9.8, -5.2, -2.0], "optB88-vdW": [2.51, 2.51, -8.9, -4.4, -1.3], "RPBE": [1.51, 1.51, 1.8, 4.4, 6.2], "log10_prefactor": 17.7}], "H2*": [{"step": "H2* → H2(g)", "rev-vdW-DF2": [0.06, 0.06, 11.4, 11.4, 11.3], "r²SCAN+rVV10": [0.05, 0.05, 11.5, 11.4, 11.4], "optB88-vdW": [0.07, 0.07, 11.3, 11.3, 11.2], "RPBE": [-0.01, 0.0, 12.1, 11.9, 11.8], "log10_prefactor": 11.9}, {"step": "H2* → 2 H*", "values": "as above"}, {"step": "H2* + Cl* → HCl* + H*", "note": "Its top is the highest of several saddles.", "rev-vdW-DF2": [1.34, 1.49, -5.1, -2.6, -0.8], "r²SCAN+rVV10": [1.38, 1.57, -6.0, -3.3, -1.4], "optB88-vdW": [1.39, 1.57, -6.0, -3.3, -1.4], "RPBE": [1.29, 1.59, -6.3, -3.5, -1.6], "bonds_at_the_saddle": "H–H 1.24 Å, H–Cl 1.44 Å", "log10_prefactor": 10.5}], "(Cp)*": [{"step": "(Cp)* → cyclo[CCHCHCHCH]* + H*", "rev-vdW-DF2": [0.28, 1.22, 1.5, 3.5, 4.9], "r²SCAN+rVV10": [0.3, 1.29, 0.8, 2.9, 4.4], "optB88-vdW": [0.25, 1.32, 0.5, 2.7, 4.2], "RPBE": [0.3, 1.41, -0.5, 1.8, 3.4], "bonds_at_the_saddle": "C–H 1.67 Å", "log10_prefactor": 14.2}]}, "the_precursor_alone": {"about": "One dose and purge of the precursor on the clean face at 400 °C, in rev-vdW-DF2's simulation.", "gases_given_off_less_taken_up_per_nm2": {"H2(g)": 2.9, "ZrCp2Cl2(g)": -1.2, "ZrCl4(g)": 0.48, "AlCl(g)": 0.31, "AlCl3(g)": 0.083, "AlCp(g)": 0.035, "C2H2(g)": 0.018}, "left_on_each_nm2": {"C*": 0.94, "cyclo[CCCHCHCH]*": 0.69, "CCHCHCC*": 0.6, "C2*": 0.56, "Zr(cyclo[CCHCHCHCH])*": 0.43, "Zr(Cp)*": 0.29}, "one_of_its_routes": "ZrCp2Cl2(g) → 1/2 Zr(Cp)* + 1/2 ZrCl4(g) + 3/2 cyclo[CCCHCHCH]* + 3/2 H2(g)", "steps": [{"step": "ZrCp2Cl2(g) → ZrCp2Cl2*", "values": "as above"}, {"step": "ZrCp2Cl2* → ZrCp2Cl* + Cl*", "values": "as above"}, {"step": "ZrCp2Cl* → ZrCpCl* + (Cp)*", "values": "as above"}, {"step": "ZrCpCl* → Zr(Cp)* + Cl*", "times": "1/2", "rev-vdW-DF2": [-0.09, 0.53, 7.4, 8.4, 9.1], "r²SCAN+rVV10": [-0.06, 0.61, 6.6, 7.7, 8.5], "optB88-vdW": [-0.09, 0.52, 7.5, 8.5, 9.2], "RPBE": [-0.23, 0.46, 8.2, 9.0, 9.6], "bonds_at_the_saddle": "Zr–Cl 3.46 Å", "log10_prefactor": 13.0}, {"step": "ZrCpCl* → ZrCl* + (Cp)*", "times": "1/2", "values": "as above"}, {"step": "(Cp)* → cyclo[CCHCHCHCH]* + H*", "times": "3/2", "values": "as above"}, {"step": "cyclo[CCHCHCHCH]* → cyclo[CCCHCHCH]* + H*", "times": "3/2", "rev-vdW-DF2": [-0.02, 0.97, 3.9, 5.4, 6.5], "r²SCAN+rVV10": [-0.03, 0.94, 4.2, 5.6, 6.7], "optB88-vdW": [0.04, 1.06, 2.9, 4.6, 5.8], "RPBE": [0.32, 1.26, 0.8, 2.8, 4.3], "bonds_at_the_saddle": "C–H 1.59 Å", "log10_prefactor": 14.0}, {"step": "ZrCl* + Cl* → ZrCl2*", "times": "1/2", "rev-vdW-DF2": [-0.1, 0.6, 6.4, 7.6, 8.3], "r²SCAN+rVV10": [-0.11, 0.66, 5.8, 7.0, 7.9], "optB88-vdW": [-0.1, 0.59, 6.5, 7.6, 8.4], "RPBE": [0.0, 0.65, 6.0, 7.2, 8.0], "bonds_at_the_saddle": "Zr–Cl 3.36 Å", "log10_prefactor": 12.8}, {"step": "ZrCl2* + Cl* → ZrCl3*", "times": "1/2", "rev-vdW-DF2": [0.16, 0.55, 6.2, 7.3, 8.0], "r²SCAN+rVV10": [0.21, 0.63, 5.4, 6.6, 7.4], "optB88-vdW": [0.16, 0.54, 6.3, 7.4, 8.1], "RPBE": [0.35, 0.72, 4.5, 5.9, 6.8], "bonds_at_the_saddle": "Zr–Cl 3.37 Å", "log10_prefactor": 12.2}, {"step": "ZrCl3* + Cl* → ZrCl4*", "times": "1/2", "rev-vdW-DF2": [-0.47, 0.5, 7.4, 8.4, 9.0], "r²SCAN+rVV10": [-0.55, 0.57, 6.6, 7.7, 8.5], "optB88-vdW": [-0.49, 0.46, 7.9, 8.7, 9.3], "RPBE": [-0.35, 0.46, 7.9, 8.7, 9.3], "bonds_at_the_saddle": "Zr–Cl 5.70 Å", "log10_prefactor": 12.8}, {"step": "ZrCl4* → ZrCl4(g)", "times": "1/2", "rev-vdW-DF2": [2.44, 2.44, -7.7, -3.3, -0.3], "r²SCAN+rVV10": [2.6, 2.6, -9.4, -4.8, -1.6], "optB88-vdW": [2.44, 2.44, -7.7, -3.3, -0.3], "RPBE": [1.11, 1.11, 6.5, 8.4, 9.7], "log10_prefactor": 18.1}, {"step": "2 H* → H2*", "times": "3/2", "note": "Its top is the highest of several saddles.", "rev-vdW-DF2": [0.5, 1.0, 2.9, 4.7, 6.0], "r²SCAN+rVV10": [0.6, 1.1, 1.8, 3.8, 5.2], "optB88-vdW": [0.48, 1.07, 2.1, 4.1, 5.5], "RPBE": [0.38, 1.03, 2.6, 4.5, 5.8], "bonds_at_the_saddle": "H–H 1.08 Å", "log10_prefactor": 13.5}, {"step": "H2* → H2(g)", "times": "3/2", "values": "as above"}]}, "by_thermodynamics": {"about": "Each reactant's most favourable overall reaction by itself or with the film, whatever its rate, among the calculated solids and this network's gases, by rev-vdW-DF2's free energy at 300 °C.", "ZrCp2Cl2": {"reaction": "38/13 ZrAl3(s) + ZrCp2Cl2(g) → 2.026 Al4C3(s) + 2/3 AlCl3(s) + 51/13 ZrC(s) + 5 H2(g)", "electronic energy, and free energy at 200, 300 and 400 °C with each gas at 1 bar, in eV": {"rev-vdW-DF2": [-3.71, -6.66, -7.0, -7.36], "r²SCAN+rVV10": [-4.16, -7.1, -7.44, -7.8], "optB88-vdW": [-5.11, -8.06, -8.4, -8.76], "RPBE": [0.45, -2.49, -2.83, -3.19]}, "agreement": "The functionals agree on the sign at 300 °C, where they differ by up to 5.57 eV, or 87% of its mean size."}, "AlI3": "none", "H2": "none"}, "decomposition_in_the_gas": {"method": "Single points in Gaussian bases in our DFT code, on PBE0-D3(BJ) structures, for the single steps that a search with the learned potential OrbMol-v2 found likeliest. Saddles have transition-state theory's rates, and bonds that break without one a ceiling, from rejoining at every collision. The rates are for 10 Pa of the vapour in 100 Pa of N2, and are forward ones alone, so less is lost where the products rejoin. Surfaces, chains and routes of several steps aren't counted, and can be far faster. Against 5 measured rates of silanes' and aluminium alkyls' eliminations at high pressure, the rates were off by a mean factor of 18.1 in ωB97M-V, 19.8 in PBE0-D3(BJ) and 86.0 in r²SCAN-D4. As free-energy barriers, in ωB97M-V, 8 differences between them of over 0.2 eV (0.68 on average) were 29% off, and 100% had the right sign. So ωB97M-V missed our pass mark (tenfold, with differences under 50% off and 85% right in sign). No transition metal's rate was checked, nor the slowing at low pressure. These rates aren't in the simulation.", "ZrCp2Cl2": {"fastest_at_400_°C": "ZrCp2Cl2 → ZrCpCl2 + Cp", "log10 of a ceiling on the calculated channels' forward rate per second at 200, 300 and 400 °C": {"ωB97M-V": [-19.7, -12.6, -7.7], "PBE0-D3(BJ)": [-18.7, -11.8, -7.0], "r²SCAN-D4": [-17.4, -10.7, -6.1], "ωB97M(2)": [-21.2, -13.9, -8.8]}}, "AlI3": {"fastest_at_400_°C": "AlI3 → AlI2 + I", "log10 of a ceiling on the calculated channels' forward rate per second at 200, 300 and 400 °C": {"ωB97M-V": [-21.0, -15.3, -11.3], "PBE0-D3(BJ)": [-20.9, -15.2, -11.2], "r²SCAN-D4": [-20.4, -14.8, -10.9], "ωB97M(2)": [-22.0, -16.1, -12.0], "CCSD(T)": [-21.9, -16.1, -12.0]}, "notes_on_the_results": {"doubts": ["The splitting of Al2I6 isn't counted as decomposition. In ωB97M-V, 14.1% of the formula units in 10 Pa are single AlI3 at 100 °C, and 100% at 400 °C. The total lacks their reactions with each other, and the oligomers' own channels."]}}, "H2": {"fastest_at_400_°C": "H2 → 2 H", "log10 of a ceiling on the calculated channels' forward rate per second at 200, 300 and 400 °C": {"ωB97M-V": [-39.8, -31.6, -25.8], "PBE0-D3(BJ)": [-38.0, -30.1, -24.5], "r²SCAN-D4": [-39.4, -31.3, -25.6], "ωB97M(2)": [-39.8, -31.6, -25.8], "CCSD(T)": [-40.2, -31.9, -26.1]}}}}, "simulated_growth": {"about": "Simulated every 25 °C. Growth is the metal's atoms a nm² in the last cycle, and counts from 0.15. It's unlimited, as in chemical vapour deposition, if it's over 30 or if a dose of the precursor by itself still deposits over a quarter as much after 200 to 1,900 s of it, on the shared steps, which lack any traps or routes that this cycle's add. That deposit may then still be changing, by tenfold or more. What one reactant deposits otherwise is named at about that share, and etching is a net loss of the metal. Such rates assume an endless supply of gas. Self-limited growth needn't be saturated, since the cycle may clear the residues that stop a reactant by itself. A window is where growth is self-limited, the metal's share of the deposit is within 9 at.% of the film's, the precursor doesn't go on depositing with its residues, and no foreign solid is named. One is named only if it's favoured at the end of every dose (in unlimited growth, of the precursor's), among the elements and the incomplete set of compounds, nearly all binary, that were calculated. The face also has to hold over one atom a nm² of each of its foreign elements, even if only in whole ligands, so a solid may be favoured within a window too. Of several, the one that gains most for each of its atoms is named, though another may be more stable. All four functionals put every checked deposition from a halide, a carbonyl or RuO4 too far uphill, by about half of its enthalpy's mean size, so a lack of growth, or etching, may be false even where they agree.", "doubt": "The precursor's carbon has no sink in the model's main runs, so any that stays shuts the face, and limits the growth by assumption. A lack of deposition by the precursor alone, or a window's upper end, is therefore no sign that it's stable. In the other limit, if its carbon can also become graphite with no barrier, which may be too easy, the precursor alone first goes on depositing at 375 °C in rev-vdW-DF2. Only bare C atoms and chains become graphite, so any other fragments can jam the face, and delay that by over 100 K. In rev-vdW-DF2 at 350 to 400 °C a dose converts or removes nearly all of the main solid in the one layer within reach, so with a deeper reach it might go on. Near or below the simulated amounts of I*, DFT's layers rebuild the face or react, so their saturation is unsure, and a real face may go on reacting.", "rev-vdW-DF2": {"outcomes": {"50 °C": "no growth of ZrAl3, with solid ZrI3 favoured", "75 to 275 °C": "no growth of ZrAl3, with solid ZrC favoured", "300 to 325 °C": "etching, with solid ZrC favoured", "350 to 500 °C": "etching, with solid C favoured; a dose converts or removes nearly all of the main solid within reach, so the amounts may depend on that assumed depth", "525 °C": "etching, with solid ZrC favoured; a dose converts or removes nearly all of the main solid within reach, so the amounts may depend on that assumed depth", "550 to 650 °C": "etching; a dose converts or removes nearly all of the main solid within reach, so the amounts may depend on that assumed depth"}, "°C": [100, 150, 200, 250, 300, 350, 400], "Zr in a cycle": [0, 0, -0.0055, -0.02, -0.4, -3.8, -3.8], "Al in a cycle": [-0.014, -0.014, -0.03, -0.059, -1.2, -11, -11], "Zr from the precursor alone, with no sink for its carbon": [0, 0, 0, 0, 0, 0, 0], "Zr from the precursor alone, if its residues can form solids, and its carbon graphite, with no barrier": [0, 0, 0, 0, 0, 0.055, 0.4], "still_changing_in_the_last_cycle": "250 °C", "where_the_film_loses_almost_only_Al,_which_can't_last": "75 to 175 °C", "C left in broken ligands by its first dose": [1.2, 5.5, 6.1, 6.3, 7.2, 9.8, 11], "at_275_°C_where_the_cycles_give_no_growth": {"left_on_each_nm2": {"I*": 4.0, "Zr(Cp)*": 2.8, "Al*": 0.093, "Zr(cyclo[CCHCHCHCH])*": 0.065}}}, "r²SCAN+rVV10": {"outcomes": {"50 to 75 °C": "no growth of ZrAl3, with solid ZrI3 favoured", "100 °C": "no growth of ZrAl3", "125 to 375 °C": "no growth of ZrAl3, with solid ZrC favoured", "400 to 450 °C": "etching, with solid ZrC favoured", "475 °C": "etching, with solid ZrC favoured; a dose converts or removes nearly all of the main solid within reach, so the amounts may depend on that assumed depth", "500 to 550 °C": "etching, with solid C favoured; a dose converts or removes nearly all of the main solid within reach, so the amounts may depend on that assumed depth", "575 °C": "etching, with solid ZrC favoured; a dose converts or removes nearly all of the main solid within reach, so the amounts may depend on that assumed depth", "600 to 650 °C": "etching; a dose converts or removes nearly all of the main solid within reach, so the amounts may depend on that assumed depth"}, "°C": [100, 150, 200, 250, 300, 350, 400], "Zr in a cycle": [0, 0, 0, 0, -0.015, -0.053, -0.21], "Al in a cycle": [-0.007, -0.015, -0.011, -0.023, -0.04, -0.16, -0.65], "Zr from the precursor alone, with no sink for its carbon": [0, 0, 0, 0, 0, 0, 0.0058], "Zr from the precursor alone, if its residues can form solids, and its carbon graphite, with no barrier": [0, 0, 0, 0, 0, 0, 0.072], "still_changing_in_the_last_cycle": "250 and 300 °C", "where_the_film_loses_almost_only_Al,_which_can't_last": "75 to 225 °C", "C left in broken ligands by its first dose": [0.13, 3.9, 5.9, 5.7, 5.8, 6.6, 8.4], "at_375_°C_where_the_cycles_give_no_growth": {"left_on_each_nm2": {"I*": 3.0, "Zr(Cp)*": 2.1, "Zr(cyclo[CCHCHCHCH])*": 0.55, "Al*": 0.16}}}, "optB88-vdW": {"outcomes": {"50 °C": "no growth of ZrAl3, with solid ZrI3 favoured", "75 to 250 °C": "no growth of ZrAl3, with solid ZrC favoured", "275 to 300 °C": "etching, with solid ZrC favoured", "325 to 500 °C": "etching, with solid C favoured; a dose converts or removes nearly all of the main solid within reach, so the amounts may depend on that assumed depth", "525 °C": "etching, with solid ZrC favoured; a dose converts or removes nearly all of the main solid within reach, so the amounts may depend on that assumed depth", "550 °C": "etching, with solid C favoured; a dose converts or removes nearly all of the main solid within reach, so the amounts may depend on that assumed depth", "575 to 650 °C": "etching; a dose converts or removes nearly all of the main solid within reach, so the amounts may depend on that assumed depth"}, "°C": [100, 150, 200, 250, 300, 350, 400], "Zr in a cycle": [0, -0.012, -0.02, -0.11, -2.0, -3.8, -3.8], "Al in a cycle": [-0.015, -0.035, -0.057, -0.33, -5.9, -11, -11], "Zr from the precursor alone, with no sink for its carbon": [0, 0, 0, 0, 0, 0.0059, 0], "Zr from the precursor alone, if its residues can form solids, and its carbon graphite, with no barrier": [0, 0, 0, 0, 0, 0.03, 0.0065], "still_changing_in_the_last_cycle": "225 °C", "where_the_film_loses_almost_only_Al,_which_can't_last": "50 to 75 °C", "C left in broken ligands by its first dose": [0.13, 2.6, 5.8, 6.4, 7.2, 9.2, 9.5], "at_250_°C_where_the_cycles_give_no_growth": {"left_on_each_nm2": {"I*": 4.0, "Zr(Cp)*": 2.8}}}, "RPBE": {"outcomes": {"50 to 225 °C": "no growth of ZrAl3", "250 to 275 °C": "etching", "300 to 650 °C": "etching; a dose converts or removes nearly all of the main solid within reach, so the amounts may depend on that assumed depth"}, "°C": [100, 150, 200, 250, 300, 350, 400], "Zr in a cycle": [0, 0, -0.018, -0.43, -3.8, -3.8, -3.8], "Al in a cycle": [0, -0.008, -0.053, -1.3, -11, -11, -11], "Zr from the precursor alone, with no sink for its carbon": [0, 0, 0, 0, 0, 0, 0], "Zr from the precursor alone, if its residues can form solids, and its carbon graphite, with no barrier": [0, 0, 0, 0, 0, 0, 0], "where_the_film_loses_almost_only_Al,_which_can't_last": "125 to 150 °C", "C left in broken ligands by its first dose": [0, 0, 0, 0, 0, 0, 0], "at_225_°C_where_the_cycles_give_no_growth": {"left_on_each_nm2": {"I*": 2.0}}}, "rev-vdW-DF2, if every adsorbate crowds every other": {"50 °C": "no growth of ZrAl3, with solid ZrI3 favoured", "75 to 275 °C": "no growth of ZrAl3, with solid ZrC favoured", "300 to 325 °C": "etching, with solid ZrC favoured", "350 to 450 °C": "etching, with solid C favoured; a dose converts or removes nearly all of the main solid within reach, so the amounts may depend on that assumed depth", "475 to 500 °C": "etching, with solid ZrC favoured; a dose converts or removes nearly all of the main solid within reach, so the amounts may depend on that assumed depth", "525 to 650 °C": "etching; a dose converts or removes nearly all of the main solid within reach, so the amounts may depend on that assumed depth"}, "rev-vdW-DF2, if a metal atom can join or leave the film with one halogen, as at a kink": {"50 °C": "no growth of ZrAl3", "75 to 150 °C": "no growth of ZrAl3, with solid ZrC favoured", "175 to 225 °C": "no growth of ZrAl3, with solid C favoured", "250 °C": "etching, with solid C favoured", "275 °C": "etching, with solid ZrC favoured", "300 to 525 °C": "etching, with solid C favoured; a dose converts or removes nearly all of the main solid within reach, so the amounts may depend on that assumed depth", "550 to 650 °C": "etching; a dose converts or removes nearly all of the main solid within reach, so the amounts may depend on that assumed depth"}}, "one_simulated_cycle": {"about": "Cycle 100 of rev-vdW-DF2's simulation at 400 °C, on each nm². Only the largest amounts are given.", "doses": [{"dose": "ZrCp2Cl2", "gases_given_off_less_taken_up": {"AlI(g)": 0.45, "H2(g)": 0.34, "AlI3(g)": 0.31, "ZrI4(g)": 0.28, "ZrCp2Cl2(g)": -0.14, "AlCp(g)": 0.1, "AlCl(g)": 0.071}, "left_after_its_purge": {"I*": 2.0, "Zr(cyclo[CCHCHCHCH])*": 1.2, "C*": 0.73, "Zr(Cp)*": 0.63, "C2*": 0.37, "CCHCHCC*": 0.21}, "change_in_solids": {"ZrAl3(s)": -0.67, "ZrAl2(s)": 0.42, "Zr2Al3(s)": 0.032}}, {"dose": "AlI3", "gases_given_off_less_taken_up": {"AlI(g)": 25, "AlI3(g)": -15, "ZrI4(g)": 3.6, "AlHI2(g)": 0.74, "I2(g)": 0.64, "I(g)": 0.096, "H2(g)": 0.071}, "left_after_its_purge": {"I*": 5.8, "Zr(cyclo[CCHCHCHCH])*": 1.6, "C*": 1.0, "C2*": 0.73, "Zr(Cp)*": 0.27, "CCHCHCC*": 0.15}, "change_in_solids": {"ZrAl3(s)": -3.1, "ZrAl2(s)": -0.42, "Zr2Al3(s)": -0.032}}, {"dose": "H2", "gases_given_off_less_taken_up": {"H2(g)": -1.3, "HI(g)": 0.98, "C2H2(g)": 0.38, "I2(g)": 0.085, "C2H4(g)": 0.032, "I(g)": 0.03, "CpH(g)": 0.011}, "left_after_its_purge": {"I*": 4.7, "Zr(cyclo[CCHCHCHCH])*": 1.1, "C*": 0.69, "C2*": 0.3, "cyclo[CCCHCHCH]*": 0.14}, "change_in_solids": {}}]}, "simulated_window_up_to_400_°C": {"rev-vdW-DF2": "none", "r²SCAN+rVV10": "none", "optB88-vdW": "none", "RPBE": "none", "agreement": "No functional has one.", "rev-vdW-DF2, if every adsorbate crowds every other": "none", "rev-vdW-DF2, if the steps whose tops weren't found have no barrier": "none", "rev-vdW-DF2, if a metal atom can join or leave the film with one halogen, as at a kink": "none"}}